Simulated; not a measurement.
{"formula": "C10H18I2O4Sn", "space_group": "C2/c", "property": "effective masses", "method": {"name": "r²SCAN+rVV10 without spin–orbit coupling or phonons, as the bare bands' conductivity masses, averaged over each edge's carriers at 300 K", "program": "The DFT code and BoltzTraP2 26.3.1", "known_error": "We have no test on crystals of molecules or on bands as narrow as its electrons', whose masses depend strongly on the functional, and whose real carriers often hop as small polarons."}, "notes": ["A carrier's mass is the harmonic mean over directions.", "The distance to the next band is the least at one k-point, among the states within 0.1 eV of the edge.", "A density-of-states mass gives the effective density of states at 300 K, and can lie under the conductivity mass where a band isn't parabolic.", "Spin–orbit coupling on its heavy atoms can change the masses markedly.", "Values are capped at 50 mₑ. A heavier mass is only rough, and the interpolation's noise can make it far too light.", "The remaining notes are on the crystal's structure and ground state.", "In a crystal of molecules, the gap in r²SCAN+rVV10 was typically 35 to 45% narrower than by G₀W₀ in our tests.", "With spin–orbit coupling a gap in r²SCAN+rVV10 is usually too narrow, so it needn't be nearer the real one than the gap without."], "structure": {"cell": {"a": 20.753, "b": 9.075, "c": 9.516, "beta": 115.86}, "sites": [["Sn", "4e", 0, 0.2061, 0.25], ["H", "8f", 0.0165, 0.1507, 0.5413], ["H", "8f", 0.0511, 0.3264, 0.5301], ["H", "8f", 0.0582, 0.3892, 0.9395], ["H", "8f", 0.1035, 0.237, 0.0516], ["H", "8f", 0.1435, 0.337, 0.8333], ["H", "8f", 0.2022, 0.2338, 0.6743], ["H", "8f", 0.2139, 0.4679, 0.9188], ["H", "8f", 0.2267, 0.1367, 0.2401], ["H", "8f", 0.2394, 0.2765, 0.1247], ["C", "8f", 0.0049, 0.2535, 0.4758], ["C", "8f", 0.0643, 0.3229, 0.0407], ["C", "8f", 0.0987, 0.4173, 0.1836], ["C", "8f", 0.1849, 0.3985, 0.8166], ["C", "8f", 0.2331, 0.2994, 0.7784], ["O", "8f", 0.082, 0.4128, 0.2928], ["O", "8f", 0.149, 0.4959, 0.6822], ["I", "8f", 0.119, 0.0111, 0.3565]], "relaxed_in": "r²SCAN+rVV10", "starting_structure": "a measured one from the Crystallography Open Database"}, "values": {"electron_mass_mₑ": 13, "electron_masses_by_direction_mₑ": {"along b": 8.5, "at 21° from [101]": 13, "at 22° from c": 31}, "electron_density_of_states_mass_mₑ": 9.4, "effective_density_of_conduction_states_at_300_K_per_cm3": 7.2e+20, "conduction_bottom_at": "Γ", "distance_to_the_next_conduction_band_eV": 0.0, "hole_mass_mₑ": 2.7, "hole_masses_by_direction_mₑ": {"along c": 0.92, "along b": "over 50", "normal to the bc plane": "over 50"}, "hole_density_of_states_mass_mₑ": 5.9, "effective_density_of_valence_states_at_300_K_per_cm3": 3.6e+20, "valence_top_at": "Γ", "distance_to_the_next_valence_band_eV": 0.09}, "ground_state": {"method": "r²SCAN+rVV10", "program": "dft", "energy_above_hull_meV_per_atom": 130, "magnetic_order": "none"}, "notes_on_the_results": {"notes": ["Holes, whose edge lies at Γ: 0.92 mₑ along c, 190 along b and 370 normal to the bc plane, with a harmonic mean of 2.75. Their density-of-states mass, with all bands and valleys, is 5.91 mₑ. At the edge's own wavevector, the next band lies 0.12 eV lower. Among the states within 0.1 eV of the edge, that vertical distance falls to about 0.09 eV."]}, "run_times": {"this_property": ["r²SCAN+rVV10 single point with band energies, 5 runs (70 atoms, 16 k-points): from 28 s (bands at 24 k-points) to 3.1 min (bands at 320 k-points) on 16 vCPUs, summing to 10 min.", "BoltzTraP2, band interpolation and Boltzmann transport (70 atoms, 14 bands, 435 irreducible k-points): 4 s on 4 vCPUs (Intel Xeon).", "Together these used 2.7 vCPU-hours."]}}